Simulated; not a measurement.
{"formula": "MgIrAs", "space_group": "Pnma", "property": "electric field gradients and quadrupole couplings", "method": {"name": "r²SCAN", "program": "dft", "known_error": "These runs use's own PAW data, which differ from the ground state's."}, "notes": ["The gradients are for atoms at rest. Vzz is the tensor's principal value of largest size. A coupling is the size of eQVzz/h, for the isotope's tabulated quadrupole moment Q (Stone, IAEA, INDC(NDS)-0833, 2021).", "Spin–orbit coupling is left out, which can move the gradients at and beside Ir. In our tests it moved some heavy elements' by next to nothing, and Bi's in Bi₂Se₃ by over half."], "caution": "Some of these results are doubtful; see the notes after them.", "structure": {"cell": {"a": 6.517, "b": 4.144, "c": 7.289}, "sites": [["Mg", "4c", 0.0173, 0.25, 0.175], ["Ir", "4c", 0.1589, 0.25, 0.5519], ["As", "4c", 0.2864, 0.25, 0.8706]], "relaxed_in": "r²SCAN", "starting_structure": "a calculated one from the Alexandria database"}, "values": {"sites": {"Mg": {"Vzz_1e21_V_per_m2": -1.19, "asymmetry": 0.04, "isotope": "25Mg", "quadrupole_coupling_size_MHz": 5.73, "highest_NQR_line_MHz": 1.72}, "Ir": {"Vzz_1e21_V_per_m2": 14.5, "asymmetry": 0.78, "Vzz_axis": "towards a neighbouring As", "isotope": "191Ir", "quadrupole_coupling_size_MHz": 287, "highest_NQR_line_MHz": 157}, "As": {"Vzz_1e21_V_per_m2": 5.91, "asymmetry": 0.89, "isotope": "75As", "quadrupole_coupling_size_MHz": 44.5, "highest_NQR_line_MHz": 25.0}}}, "ground_state": {"method": "r²SCAN", "program": "dft", "energy_above_hull_meV_per_atom": 92, "magnetic_order": "none"}, "notes_on_the_results": {"notes": ["By Löwdin's projections in the DFT code, Ir's d orbitals hold 8.34 electrons, and dxy + dx²−y² − (dxz + dyz)/2 − dz² is +0.18, with z along the axis of Vzz. These counts move charge from anions to cations, so they compare only between sites with like neighbours, and to about 0.03 electron. A positive imbalance makes Vzz more positive, but uneven p orbitals, which aren't counted, often outweigh it.", "The gradient at Ir is less sure than the known error says.", "At Mg and As, a coarser mesh of k-points may change the gradient by up to a quarter, or by 0.04 × 10²¹ V/m² where it is small.", "Where the asymmetry is near 1, Vzz's sign and axis say little."]}, "run_times": {"this_property": ["r²SCAN single point with electric field gradients (12 atoms, 924 k-points): 95 s on 4 vCPUs (Intel Xeon).", "r²SCAN single point with electric field gradients on a coarser k-mesh as a check (12 atoms, 450 k-points): 33 s on 4 vCPUs (Intel Xeon).", "r²SCAN single point (12 atoms, 450 k-points): 83 s on 4 vCPUs (Intel Xeon).", "Together these used 14 vCPU-minutes."]}}